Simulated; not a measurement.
{"formula": "Mg2SeS", "space_group": "R-3m", "property": "point defect", "of": {"defect": "Al on Mg's site"}, "method": {"name": "r²SCAN supercell at one k-point, searched from several starting structures in PBEsol, corrected for its size, and set against HSE06's band edges", "program": "VASP 6.6.1, with our DFT code for the band edges and the permittivity, and pydefect 0.10.1 for the correction"}, "notes": ["Charges from +1 to −1 were calculated, in a supercell of 48 atoms whose images lie 10.0 Å apart. There, at one mean-value k-point, away from Γ, VASP relaxed eleven defect structures with PBEsol, and then, with r²SCAN, the best at each charge that the defect held. A relaxation stops, often at its first step in the second functional, once it is predicted to gain under 4 meV more in the first or 8 meV in the second, and that gain is counted. One that runs out of steps may have up to 50 meV left. The size correction (after Kumagai and Oba) uses a static permittivity of 15.9 to 16.1 by axis.", "Aligned by the mean electrostatic potential, HSE06's valence-band top lies 0.35 eV below r²SCAN's, and its conduction-band bottom 0.08 eV below r²SCAN's, whose gap is 2.62 eV with the supercell's settings. Unless it is said below, a deep level stays put while those edges move, so its depth changes by that edge's shift.", "The remaining notes are on the crystal's structure and ground state.", "The gap in r²SCAN is typically 20 to 30% too narrow, by our tests."], "caution": "Some of these results are doubtful; see the notes after them.", "structure": {"cell": {"a": 3.775, "c": 18.497}, "sites": [["Mg", "6c", 0, 0, 0.2469], ["Se", "3a", 0, 0, 0], ["S", "3b", 0, 0, 0.5]], "relaxed_in": "r²SCAN", "starting_structure": "a calculated one from the Alexandria database"}, "values": {"host_band_gap_eV": 2.89, "stable_charges": [1, 0, -1], "transition_levels": [{"charges": "+1/0", "above_valence_band_eV": 2.66, "below_conduction_band_eV": 0.24}, {"charges": "0/-1", "above_valence_band_eV": 2.75, "below_conduction_band_eV": 0.14}], "formation_energy_with_fermi_level_at_valence_band_top_eV": {"+1": -1.24, "0": 1.42, "-1": 4.17}, "formation_energy_with_fermi_level_in_mid_gap_eV": 0.21, "growth_for_these_energies": {"favours_the_defect": "most", "chemical_potentials_from_elements_at_0_K_eV": {"Al": 0.0, "Mg": -1.2}, "in_equilibrium_with": ["the phases into which the crystal would decompose, in its place", "elemental Al", "solid MgSe from the Materials Project", "solid MgAl₂Se₄ (structure by analogy)"]}, "unpaired_electrons": {"+1": 0, "0": 1, "-1": 0}, "capture_of_a_carrier": {"charge_before": 0, "captures": "hole", "zero_phonon_line_eV": 2.66, "relaxation_energy_eV": 0.6, "mean_phonon_energy_meV": 30, "huang_rhys_factor": 20.2, "classical_barrier_to_nonradiative_capture_eV": 1.76, "emission_peak_if_radiative_eV": 2.06, "emission_width_at_300_K_eV": 0.44}}, "ground_state": {"method": "r²SCAN", "program": "our DFT code", "energy_above_hull_meV_per_atom": 19, "magnetic_order": "none"}, "notes_on_the_results": {"notes": ["At a charge of +1, it has 3 S at 2.49 Å and 3 Se at 2.59 Å, where Mg had 3 S at 2.64 Å and 3 Se at 2.70 Å. At a charge of 0, with one unpaired electron and 50% of the atoms' spin on one Al, it has 3 S at 2.63 to 2.66 Å and 3 Se at 2.67 Å, where Mg had 3 S at 2.64 Å and 3 Se at 2.70 Å. At a charge of −1, it has 3 Se at 2.75 Å and 3 S at 2.78 Å, where Mg had 3 S at 2.64 Å and 3 Se at 2.70 Å.", "These energies put the crystal 19 meV per atom above its competing phases of other formulas, which is within the functional's error, so it is taken as level with them, which narrows the chemical potentials' range or fixes them.", "At a charge of 0 the defect can capture a hole from the valence-band top, which frees 2.66 eV. The atoms then move, by 2.0 amu^½ Å in mass-weighted distance, and give 0.60 eV to phonons, so the emission peaks at 2.06 eV. Of that relaxation, 0.25 eV is the correction for the cell's size, mostly for the ions' polarisation beyond it. The motion and its forces are only those within the cell. By the forces that set off that motion, the phonons' mean energy is 30 meV, and so the Huang–Rhys factor is 20. That makes the band 0.31 eV wide at half its height in the cold, and 0.44 eV at 300 K. The two states' parabolas cross 1.8 eV up, which is the classical barrier to capture without light. Any error in HSE06's gap passes into these energies. Stiff modes rule the phonons' mean energy, so the Huang–Rhys factor is a lower bound. In our tests in GaN, this method's emission peaks were 0.15 to 0.9 eV too low.", "With the Fermi level less than 1.24 eV above the valence-band top its energy is below zero, so it would form until it had pushed the Fermi level back.", "The charge 0 is stable by only 0.05 eV, which is within this method's error, so it may not be stable at all. Only the nearest neighbours are listed, so longer bonds may be left out. HSE06 often makes so wide a gap too narrow, by a few tenths of an eV or, in the widest, by over 2 eV, so levels may lie further from one edge or both than is given, and one just inside the true gap may be missed. The edges' error also passes into the formation energies of charged states, and of those with a shallow or localised carrier."], "on_the_method": {"known_error": "Twenty donors' levels were 0.15 eV from measured ones on average, but the seven deeper than 0.1 eV were 0.4 off and the worst 1.4; formation energies were 0.5 eV off for Schottky and Frenkel pairs, nearly all in halides, and a like calculation of neutral oxygen vacancies was 0.8 eV off."}}, "run_times": {"this_property": ["Our DFT code, r²SCAN single point (4 atoms, 108 k-points): 4 s on 4 vCPUs (Intel Xeon).", "Our DFT code, HSE06 single point (4 atoms, 108 k-points): 10 s on 16 vCPUs (Intel Xeon).", "Our DFT code, r²SCAN single point with band energies (4 atoms, 256 k-points, bands at 4 k-points): 6 s on 4 vCPUs (Intel Xeon).", "Our DFT code, r²SCAN DFPT Γ-point phonons, permittivity and Born charges with their ground state (4 atoms, 108 k-points, further k-points of its own for the field's response): 18 s on 4 vCPUs (AMD EPYC).", "pydefect, finite-size charge corrections, 12 runs: 2 to 3 s each on 4 vCPUs (AMD EPYC), summing to 30 s.", "Its runs, timed or not, include those on the perfect crystal, and any on an element, but not those behind its hull of competing phases."]}}